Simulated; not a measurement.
{"formula": "LaPdP", "space_group": "P-6m2", "property": "relaxed structure and formation energy", "method": {"name": "r²SCAN", "program": "dft", "known_error": "On compounds other than oxides and halides in our tests, it missed measured formation enthalpies by 0.06 eV per atom and volumes by 1.6% on average. Its competing phases and elements may have used any of our builds. Put on one zero, their energies agreed within 0.13 meV per atom in nine of ten, but about one magnetic run in fifty ended in another state."}, "notes": ["A learned potential took the relaxation's first steps, and DFT finished it. No distortion of lower symmetry was looked for, except any that an order of spins or orbitals brings, so the crystal may be unstable against one.", "The hull is built from a list of measured and predicted phases of these elements, in the same method. Most of those were relaxed by a learned potential and then loosely by DFT, which in a few left the potential's cell as it was.", "In our tests the cohesive energies of 22 transition metals missed by 0.4 eV per atom on average, and a compound carries its elements' errors in proportion.", "The states at the Fermi level are averaged over about 0.1 eV.", "The formation energy is relative to double hcp La, fcc Pd (ferromagnetic in r²SCAN, unlike the real metal; the moments lower that metal by about 10 meV per Pd atom) and black P (measured enthalpies usually start from red P or else from white P, which lies higher)."], "caution": "Some of these results are doubtful; see the notes after them.", "structure": {"cell": {"a": 4.262, "c": 4.039}, "sites": [["La", "1a", 0, 0, 0], ["Pd", "1d", "1/3", "2/3", 0.5], ["P", "1f", "2/3", "1/3", 0.5]], "relaxed_in": "r²SCAN", "before_relaxation": {"source": "a calculated one from the Alexandria database", "space_group": "P-6m2", "cell": {"a": 4.274, "c": 4.028}, "sites": [["La", "1a", 0, 0, 0], ["Pd", "1d", "1/3", "2/3", 0.5], ["P", "1f", "2/3", "1/3", 0.5]]}}, "values": {"formation_energy_eV_per_atom": -1.429, "energy_above_hull_meV_per_atom": 13, "cohesive_energy_eV_per_atom": 5.23, "band_gap_eV": 0.0, "states_at_fermi_level_per_eV_per_atom": 0.27, "unenhanced_sommerfeld_coefficient_mJ_per_K2_per_mol_of_atoms": 0.63, "density_g_per_cm3": 7.22, "volume_Å3_per_atom": 21.18, "magnetic_order": "none", "dimensions_of_bonding": 3, "is_polar": false, "nearest_neighbours_Å": {"Pd–P": 2.46, "La–P": 3.18}, "neighbours": {"La": "6 P at 3.18 Å, 6 Pd at 3.18 Å and 2 La at 4.04 Å [LaP₆ trigonal prism]", "Pd": "3 P at 2.46 Å and 6 La at 3.18 Å [PdP₃ trigonal plane]", "P": "3 Pd at 2.46 Å and 6 La at 3.18 Å"}, "lowest_mixture_of_other_formulas": [{"formula": "LaP", "space_group": "Fm-3m", "share_of_atoms": 0.389, "formation_energy_eV_per_atom": -1.823, "structure_is_from": "the Materials Project"}, {"formula": "La2Pd4P3", "space_group": "I-4m2", "share_of_atoms": 0.375, "formation_energy_eV_per_atom": -1.188, "structure_is_by_analogy": true}, {"formula": "La4Pd12P", "space_group": "I4mm", "share_of_atoms": 0.236, "formation_energy_eV_per_atom": -0.875, "structure_is_by_analogy": true}], "energy_above_that_mixture_meV_per_atom": -68}, "notes_on_the_results": {"notes": ["Through its 6 P, La shares faces with 2 La, edges with 6 La and 6 Pd, and corners with 12 La (La–P–La 135°) and 6 Pd. Through its 3 P, Pd shares edges with 6 La, and corners with 6 La and 6 Pd (Pd–P–Pd 120°).", "The crystal lies 13 meV per atom above another structure of this formula, one from the Materials Project in space group P6_3/mmc. That structure has a formation energy of −1.442 eV per atom and 21.1 Å³ per atom, and is listed with 6 atoms in its primitive cell. On its own mesh of k-points, that structure's gap is zero in r²SCAN.", "No lower state came from starting with parallel spins.", "It has no gap, as the valence and conduction bands overlap, by at least 0.68 eV."]}, "run_times": {"relaxation_and_ground_state": ["The learned potential PET-MAD, first guess at the structure, which DFT may not use (3 atoms): 11 s on 4 vCPUs (Intel Xeon).", "r²SCAN single point, 4 runs (3 atoms): from 6 s (576 k-points, light settings) to 9 s (576 k-points, spin-polarised, light settings) on 4 vCPUs (AMD EPYC), summing to 30 s.", "r²SCAN relaxation (3 atoms, 9×9×9 k-mesh, 4 steps): 9 s on 4 vCPUs (AMD EPYC).", "r²SCAN relaxation (3 atoms, 4,352 k-points, 5 steps): 11 s on 16 vCPUs (AMD EPYC).", "r²SCAN single point with band energies, 4 runs (3 atoms, 810 k-points): from 6 s (bands at 24 k-points) to 15 s (bands at 807 k-points) on 4 vCPUs (AMD EPYC), summing to 39 s.", "Together these used 8.9 vCPU-minutes."]}}